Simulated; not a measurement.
{"formula": "AgAlP2S6", "space_group": "C2", "property": "Seebeck coefficient against doping and temperature", "of": {"carriers": "electrons"}, "method": {"name": "Boltzmann equation at a constant relaxation time, on r²SCAN's bands with spin–orbit coupling and without rVV10", "program": "The DFT code and BoltzTraP2 26.3.1", "known_error": "In our only tests with gaps over 1 eV in r²SCAN, on three oxides and TiCoSb, whose gaps reach 2.2 eV, it fell short of all 14 measured coefficients, typically by a third."}, "notes": ["BoltzTraP2 interpolated the bands from 200 k-points that symmetry leaves distinct, and misses further points near the edges by about 3 meV.", "Each mass is that of one parabolic band with as many electrons and the same conductivity or Seebeck coefficient.", "The values without an axis are for grains of all orientations side by side. In so low a symmetry the axes are the conductivity's principal ones, which are found anew at each doping and temperature.", "While one sign of carrier conducts, the coefficient depends on how the relaxation time changes with energy, and not on its length. The second set of values has scattering in proportion to the density of states, which in doped crystals missed measurements by more, nearly always falling short, and sometimes had the wrong sign.", "Doping only moves the Fermi level in the static crystal's bands, which is crude at 10²¹ per cm³. Phonon drag and polarons are left out, and whether the crystal can be so doped or so heated isn't calculated.", "The remaining notes are on the crystal's structure and ground state.", "r²SCAN+rVV10 puts Cu's and Ag's filled d levels too high, so such a compound's gap is typically 0.6 to 1.1 eV too narrow, and can close."], "values": {"net_doping_per_cm3": [1e+18, 1e+19, 1e+20, 1e+21], "seebeck_coefficient_microvolt_per_K": {"300 K": [-394, -205, -67, -75], "600 K": [-510, -317, -161, -115], "900 K": [-629, -434, -258, -152]}, "seebeck_coefficient_with_scattering_by_density_of_states_microvolt_per_K": {"300 K": [-337, -152, -19, 73], "600 K": [-431, -237, -65, 56], "900 K": [-514, -317, -131, 13]}, "seebeck_coefficient_by_axis_microvolt_per_K": {"best conducting": {"300 K": [-396, -206, -69, -78], "600 K": [-515, -322, -167, -117], "900 K": [-636, -440, -264, -154]}, "second": {"300 K": [-392, -203, -63, -77], "600 K": [-506, -312, -156, -123], "900 K": [-629, -434, -260, -164]}, "third": {"300 K": [-396, -206, -69, -60], "600 K": [-508, -314, -154, -87], "900 K": [-610, -414, -235, -113]}}, "conductivity_over_relaxation_time_1e18_per_ohm_m_s": {"300 K": [0.06, 0.58, 4.6, 19], "600 K": [0.045, 0.44, 3.5, 16], "900 K": [0.027, 0.27, 2.4, 14]}, "conductivity_over_relaxation_time_by_axis_1e18_per_ohm_m_s": {"best conducting": {"300 K": [0.079, 0.77, 6.2, 29], "600 K": [0.06, 0.59, 4.8, 24], "900 K": [0.037, 0.37, 3.3, 20]}, "second": {"300 K": [0.072, 0.69, 5.3, 20], "600 K": [0.053, 0.51, 4.0, 18], "900 K": [0.031, 0.31, 2.7, 16]}, "third": {"300 K": [0.03, 0.29, 2.3, 9.2], "600 K": [0.023, 0.22, 1.8, 7.4], "900 K": [0.013, 0.13, 1.1, 5.9]}}, "fermi_level_above_the_conduction_band_bottom_eV": {"300 K": [-0.05, 0.02, 0.14, 0.32], "600 K": [-0.18, -0.05, 0.1, 0.28], "900 K": [-0.35, -0.17, 0.01, 0.23]}, "conductivity_mass_in_electron_masses": {"300 K": [0.47, 0.48, 0.61, 1.5], "600 K": [0.62, 0.64, 0.8, 1.7], "900 K": [1.0, 1.1, 1.2, 2.0]}, "seebeck_mass_in_electron_masses": {"300 K": [0.46, 0.47, 0.49, 2.6], "600 K": [0.57, 0.58, 0.73, 2.1], "900 K": [0.95, 0.97, 1.1, 2.1]}, "highest_power_factor_over_relaxation_time_1e10_W_per_m_K2_s": {"300 K": 11, "600 K": 22, "900 K": 33}, "doping_at_that_power_factor_per_cm3": {"300 K": 1e+21, "600 K": 1e+21, "900 K": 1e+21}, "seebeck_coefficient_at_that_power_factor_microvolt_per_K": {"300 K": -75, "600 K": -115, "900 K": -152}, "with_a_coefficient_of_at_least_100_microvolt_per_K": {"highest_power_factor_over_relaxation_time_1e10_W_per_m_K2_s": {"300 K": 2.7}, "doping_at_that_power_factor_per_cm3": {"300 K": 2e+19}, "seebeck_coefficient_at_that_power_factor_microvolt_per_K": {"300 K": -144}}, "gap_of_these_bands_eV": 2.18}, "structure": {"cell": {"a": 6.016, "b": 10.429, "c": 6.762, "beta": 106.75}, "sites": [["Ag", "2a", 0, 0, 0], ["Al", "2a", 0, 0.666, 0], ["P", "4c", 0.0554, 0.3334, 0.1697], ["S", "4c", 0.2134, 0.506, 0.2516], ["S", "4c", 0.2265, 0.6803, 0.7514], ["S", "4c", 0.2549, 0.8131, 0.249]], "relaxed_in": "r²SCAN+rVV10", "starting_structure": "a calculated one, made by putting other elements into a structure from the Materials Project or the Crystallography Open Database and relaxing it with the learned potential PET-OMat"}, "ground_state": {"method": "r²SCAN+rVV10", "program": "dft", "energy_above_hull_meV_per_atom": 0, "magnetic_order": "none"}, "notes_on_the_results": {"notes": ["The bands have a gap of 2.18 eV, against a gap of 2.18 eV without spin–orbit coupling.", "Within 0.3 eV of their bottom, the conduction bands have minima at Γ (one valley) and at a point near k = (0.24, 0.68, −0.3) (4 valleys, 0.28 eV higher). Here k is in the reciprocal axes of the conventional cell. Valleys with a barrier of under 15 meV between them count as one.", "The highest power factor is sought among the dopings of 10¹⁷ to 10²¹ per cm³ that give the coefficient the carriers' own sign, and leave the Fermi level within 0.5 eV of the gap. At 300, 600 and 900 K it is still rising at one of those limits. At 300 K its coefficient is under 100 μV/K in size, so the carriers' own conduction of heat would leave a poor thermoelectric."]}, "run_times": {"this_property": ["r²SCAN single point, 2 runs (10 atoms): 9 s (48 k-points) and 16 s (180 k-points) on 4 vCPUs (AMD EPYC).", "r²SCAN single point with band energies (10 atoms, 48 k-points, bands at 118 k-points): 10 s on 16 vCPUs (AMD EPYC).", "r²SCAN single point with band energies (10 atoms, 48 k-points, bands at 20 k-points): 10 s on 4 vCPUs (AMD EPYC).", "r²SCAN+SOC single point with band energies, 3 runs (10 atoms, 48 k-points): from 14 s (bands at 45 k-points) to 20 s (bands at 140 k-points) on 16 vCPUs (AMD EPYC), summing to 49 s.", "BoltzTraP2, band interpolation and Boltzmann transport (10 atoms, 14 bands, 200 irreducible k-points): 8 s on 4 vCPUs (AMD EPYC).", "BoltzTraP2, band interpolation and search for valleys (10 atoms, 14 bands, 200 irreducible k-points): 4 s on 4 vCPUs (AMD EPYC).", "Together these used 19 vCPU-minutes."]}}